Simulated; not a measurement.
{"formula": "Li6MnFe(CO3)2(PO4)2", "space_group": "Pm", "property": "relaxed structure and formation energy", "method": {"name": "r²SCAN+U (U = 1.7 eV on Mn and 2.5 eV on Fe)", "program": "dft", "known_error": "On oxides and halides with a U in our tests, it missed measured formation enthalpies by 0.03 eV per atom and volumes by 1% on average. Its competing phases and elements may have used any of our builds. Put on one zero, their energies agreed within 0.13 meV per atom in nine of ten, but about one magnetic run in fifty ended in another state."}, "notes": ["A learned potential took the relaxation's first steps, and DFT finished it. No distortion of lower symmetry was looked for, except any that an order of spins or orbitals brings, so the crystal may be unstable against one.", "The hull is built from a list of measured and predicted phases of these elements, in the same method. Most of those were relaxed by a learned potential and then loosely by DFT, which in a few left the potential's cell as it was.", "The energies of the metals with a U, and of O₂, F₂ and Cl₂, each have a shift that is fitted to measured formation enthalpies.", "A label such as Li1 counts that element's sites, in the structure's order.", "Its gap is called direct or indirect in the zone of the magnetic cell, which is twice as large as the crystal's primitive cell and folds its bands.", "In our tests on oxides, the gap in r²SCAN with a U missed measured ones by 0.5 eV on average, and was about as often too wide as too narrow.", "r²SCAN+U can choose the wrong magnetic order, or give one to a crystal that really has none."], "caution": "Some of these results are doubtful; see the notes after them.", "structure": {"cell": {"a": 4.949, "b": 6.4, "c": 8.529, "beta": 96.95}, "sites": [["Li", "1a", 0, 0, 0], ["Li", "1b", 0.3876, 0.5, 0.2062], ["Li", "2c", 0.4664, 0.2354, 0.8325], ["Li", "2c", 0.9229, 0.2702, 0.3712], ["Mn", "1a", 0.4159, 0, 0.4406], ["Fe", "1b", 0.9813, 0.5, 0.7695], ["C", "1a", 0.5346, 0, 0.1388], ["C", "1b", 0.8565, 0.5, 0.0623], ["P", "1a", 0.9286, 0, 0.6958], ["P", "1b", 0.4563, 0.5, 0.509], ["O", "1a", 0.0186, 0, 0.5314], ["O", "1a", 0.2853, 0, 0.1627], ["O", "1a", 0.6048, 0, 0.9982], ["O", "1a", 0.6137, 0, 0.6798], ["O", "1a", 0.7192, 0, 0.2606], ["O", "1b", 0.1066, 0.5, 0.039], ["O", "1b", 0.3603, 0.5, 0.6719], ["O", "1b", 0.6749, 0.5, 0.9389], ["O", "1b", 0.7721, 0.5, 0.5283], ["O", "1b", 0.784, 0.5, 0.2021], ["O", "2c", 0.0405, 0.1881, 0.798], ["O", "2c", 0.345, 0.3139, 0.4049]], "relaxed_in": "r²SCAN+U (U = 1.7 eV on Mn and 2.5 eV on Fe)", "before_relaxation": {"source": "a calculated one from the Materials Project", "space_group": "Pm", "cell": {"a": 5.045, "b": 6.502, "c": 8.604, "beta": 96.91}, "sites": [["Li", "1a", 0, 0, 0], ["Li", "1b", 0.3911, 0.5, 0.2089], ["Li", "2c", 0.4701, 0.2336, 0.8321], ["Li", "2c", 0.9236, 0.2709, 0.3749], ["Mn", "1a", 0.4148, 0, 0.4412], ["Fe", "1b", 0.9843, 0.5, 0.7713], ["C", "1a", 0.5338, 0, 0.1399], ["C", "1b", 0.8604, 0.5, 0.0644], ["P", "1a", 0.9324, 0, 0.6952], ["P", "1b", 0.458, 0.5, 0.513], ["O", "1a", 0.0219, 0, 0.5307], ["O", "1a", 0.2864, 0, 0.1639], ["O", "1a", 0.6045, 0, 0.9994], ["O", "1a", 0.6206, 0, 0.6791], ["O", "1a", 0.7157, 0, 0.2624], ["O", "1b", 0.1085, 0.5, 0.0411], ["O", "1b", 0.3626, 0.5, 0.676], ["O", "1b", 0.6811, 0.5, 0.9404], ["O", "1b", 0.7707, 0.5, 0.5323], ["O", "1b", 0.7876, 0.5, 0.2042], ["O", "2c", 0.043, 0.1871, 0.7971], ["O", "2c", 0.3479, 0.3149, 0.4094]]}}, "values": {"formation_energy_eV_per_atom": -2.247, "energy_above_hull_meV_per_atom": 57, "band_gap_eV": 3.61, "gap_is_direct": true, "least_direct_gap_eV": 3.61, "density_g_per_cm3": 2.86, "volume_Å3_per_atom": 10.31, "magnetic_order": "antiferromagnetic", "kind_of_order_is_decided_in_this_method": true, "net_moment_μB_per_formula_unit": 0.0, "dimensions_of_bonding": 3, "is_polar": true, "nearest_neighbours_Å": {"C–O": 1.27, "P–O": 1.52, "Li–O": 1.86, "Fe–O": 2.03, "Mn–O": 2.06}, "neighbours": {"Li1 and Li2": "4 O at 1.86 to 2.13 Å [LiO₄, with angles of 69 to 133°; 1 more O at 2.76 to 2.83 Å]", "Li3 and Li4": "5 O at 2.09 to 2.22 Å", "Mn": "6 O at 2.06 to 2.38 Å", "Fe": "6 O at 2.03 to 2.31 Å [FeO₆ octahedron, uneven bonds, angles 58 to 109°]", "C1 and C2": "3 O at 1.27 to 1.30 Å", "P1 and P2": "4 O at 1.52 to 1.55 Å", "O1, O4 and O12": "1 P at 1.52 to 1.55 Å, 1 Mn at 2.06 to 2.20 Å and 2 Li at 2.09 to 2.22 Å", "O2": "1 C at 1.27 Å, 1 Li at 1.86 Å and 1 Mn at 2.38 Å", "O3 and O10": "1 C at 1.29 Å and 3 Li at 1.95 to 2.12 Å", "O5": "1 C at 1.30 Å, 2 Li at 2.16 Å and 1 Mn at 2.27 Å", "O6": "1 C at 1.28 Å, 1 Li at 1.87 Å and 1 Fe at 2.31 Å", "O7, O9 and O11": "1 P at 1.52 to 1.55 Å, 1 Fe at 2.03 to 2.19 Å and 2 Li at 2.11 to 2.20 Å", "O8": "1 C at 1.30 Å, 2 Li at 2.13 Å and 1 Fe at 2.22 Å"}, "shortest_distances_of_other_pairs_Å": {"Li–Fe": 2.93, "Li–Li": 2.94, "Li–Mn": 2.99}, "lowest_mixture_of_other_formulas": [{"formula": "Li3PO4", "space_group": "Pmn2_1", "share_of_atoms": 0.615, "formation_energy_eV_per_atom": -2.662, "structure_is_from": "the Materials Project"}, {"formula": "FeCO3", "space_group": "C2/c", "share_of_atoms": 0.192, "formation_energy_eV_per_atom": -1.61, "structure_is_from": "the Materials Project"}, {"formula": "MnCO3", "space_group": "R-3c", "share_of_atoms": 0.192, "formation_energy_eV_per_atom": -1.855, "structure_is_from": "the Materials Project"}], "energy_above_that_mixture_meV_per_atom": 57}, "notes_on_the_results": {"notes": ["Through its 4 to 5 O, each Li shares edges with 0 to 2 Li, 0 to 1 Mn, 0 to 1 Fe and 0 to 1 P, and corners with 2 to 4 Li (Li–O–Li 99 to 104°), 1 to 2 Mn, 1 to 2 Fe, 2 C and 0 to 3 P. Through its 6 O, Mn shares edges with 2 Li and 1 C, and corners with 7 Li and 4 P. Through its 6 O, Fe shares edges with 2 Li and 1 C, and corners with 7 Li and 4 P. Through its 3 O, C1 shares an edge with 1 Mn, and corners with 6 Li. Through its 3 O, C2 shares an edge with 1 Fe, and corners with 6 Li. Through its 4 O, each P shares an edge with 1 Li, and corners with 6 Li, 2 Mn and 2 Fe.", "The formation energy is relative to bcc Li, Mn's fitted energy, Fe's fitted energy, graphite, black P (measured enthalpies usually start from red P or else from white P, which lies higher) and O₂'s fitted energy.", "No other structure of this formula was found to lie lower.", "Occupations of the d shells' natural orbitals, out of 1 for each spin, with U = 2.5 eV on Fe and 1.7 eV on Mn: Mn, majority 1.00 × 3, 0.99 × 2 and minority 0.10, 0.07, 0.03 × 2, 0.02; Fe, majority 1.00 × 4, 0.99 and minority 0.99, 0.12, 0.07, 0.03 × 2.", "The electrons with a U may settle in several states, and this is the lowest that a search found in this cell."]}, "run_times": {"relaxation_and_ground_state": ["The learned potential PET-OMat, first guess at the structure, which DFT may not use (26 atoms): 9 s on 4 vCPUs (AMD EPYC).", "r²SCAN+U single point, 8 runs (26 atoms, spin-polarised): from 25 s (24 k-points, light settings) to 65 s (36 k-points) on 4 vCPUs (Intel Xeon), summing to 6.0 min.", "r²SCAN+U single point, 13 runs (spin-polarised): from 6 s (52 atoms, 12 k-points, light settings) to 98 s (52 atoms, 72 k-points) on 16 vCPUs, summing to 5.6 min.", "r²SCAN+U search for the lowest filling of the orbitals (26 atoms, 12 k-points, spin-polarised, light settings): 2.2 min on 4 vCPUs (Intel Xeon).", "r²SCAN+U search for the lowest filling of the orbitals (52 atoms, 8 k-points, spin-polarised, light settings): 19 s on 16 vCPUs (Intel Xeon).", "r²SCAN+U relaxation (26 atoms, 36 k-points, spin-polarised, 6 steps): 12 s on 16 vCPUs (AMD EPYC).", "r²SCAN+U single point with band energies, 2 runs (52 atoms, 72 k-points, spin-polarised): 4.1 min (bands at 50 k-points) and 5.2 min (bands at 126 k-points) on 16 vCPUs (Intel Xeon).", "Together these used 4.7 vCPU-hours."]}}